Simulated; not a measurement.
{"formula": "Ca4Ta2O9", "space_group": "P2_1/c", "property": "point defect", "of": {"defect": "Ca on Ta's site", "site": ["Ta", "4e", 0.3322, 0.5105, 0.1641]}, "method": {"name": "r²SCAN supercell at one k-point, searched from several starting structures in PBEsol, relaxed in VASP, given its energies by single points in our DFT code, corrected for its size, and set against HSE06's band edges", "program": "VASP 6.6.1 for the supercells' structures, with our DFT code for their energies, our DFT code for the band edges and the permittivity, and pydefect 0.10.1 for the correction", "known_error": "This sort of defect wasn't checked systematically, but donors' levels deeper than 0.1 eV were 0.4 eV from measured ones on average, and anion vacancies' 0.6 eV; formation energies were 0.5 eV off for Schottky and Frenkel pairs, nearly all in halides, and a like calculation of neutral oxygen vacancies was 0.8 eV off. All those tests but the oxygen vacancies' had VASP's energies for the supercells, and not our DFT code's. The cells weren't relaxed again in our DFT code, which would usually change the energies only slightly."}, "notes": ["The remaining notes are on the crystal's structure and ground state.", "In a wide-gap oxide of Ti, V, Nb, Ta, Mo or W, the gap in r²SCAN is typically 0 to 15% below the measured edge of absorption, by our tests."], "caution": "Some of these results are doubtful; see the notes after them.", "structure": {"cell": {"a": 9.807, "b": 5.519, "c": 17.046, "beta": 124.04}, "sites": [["Ca", "2a", 0, 0, 0], ["Ca", "2d", 0.5, 0, 0.5], ["Ca", "4e", 0.0463, 0.0196, 0.395], ["Ca", "4e", 0.2855, 0.5033, 0.7709], ["Ca", "4e", 0.3773, 0.0183, 0.0715], ["Ta", "4e", 0.174, 0.5079, 0.3358], ["Ta", "4e", 0.3322, 0.5105, 0.1641], ["O", "4e", 0.0458, 0.699, 0.7498], ["O", "4e", 0.1226, 0.6154, 0.4238], ["O", "4e", 0.172, 0.1702, 0.5533], ["O", "4e", 0.1979, 0.7039, 0.6293], ["O", "4e", 0.2236, 0.0923, 0.735], ["O", "4e", 0.2638, 0.2103, 0.4038], ["O", "4e", 0.378, 0.6783, 0.3987], ["O", "4e", 0.4434, 0.6183, 0.1069], ["O", "4e", 0.48, 0.2089, 0.2176]], "relaxed_in": "r²SCAN", "starting_structure": "a calculated one from the Materials Project"}, "values": {"host_band_gap_eV": 5.58, "stable_charges": null, "transition_levels": [{"charges": "+3/+2", "above_valence_band_eV": 1.39, "below_conduction_band_eV": 4.19}, {"charges": "+2/+1", "above_valence_band_eV": null, "below_conduction_band_eV": null}, {"charges": "+1/-1", "above_valence_band_eV": null, "below_conduction_band_eV": null}, {"charges": "-1/-3", "above_valence_band_eV": 2.26, "below_conduction_band_eV": 3.32}], "formation_energy_with_fermi_level_at_valence_band_top_eV": {"+3": -0.15, "+2": 1.24, "+1": null, "0": 4.26, "-1": 5.72, "-2": 8.11, "-3": 10.24}, "formation_energy_with_fermi_level_in_mid_gap_eV": 1.87, "growth_for_these_energies": {"favours_the_defect": "most", "chemical_potentials_from_elements_at_0_K_eV": {"Ca": -5.34, "Ta": -9.44}, "in_equilibrium_with": ["O₂ gas at 1000 K and 1 bar", "solid CaO from the Materials Project"]}, "opposite_growth": {"chemical_potentials_from_elements_at_0_K_eV": {"Ca": -2.15, "Ta": 0.0}, "in_equilibrium_with": ["elemental Ta", "solid Ca₂Ta₂O₇ (structure by analogy)"], "adds_to_formation_energy_eV": 6.26}, "unpaired_electrons": {"+3": 0, "+2": 1, "+1": 0, "-1": 0, "-3": 0}}, "ground_state": {"method": "r²SCAN", "program": "our DFT code", "energy_above_hull_meV_per_atom": 0, "magnetic_order": "none"}, "notes_on_the_results": {"notes": ["Charges from +3 to −3 were calculated, in a supercell of 120 atoms whose images lie 11.0 Å apart. There, at one mean-value k-point, away from Γ, VASP relaxed 30 defect structures with PBEsol, and then, with r²SCAN, the best at each charge that the defect held. A relaxation stops, often at its first step in the second functional, once it is predicted to gain under 4 meV more in the first or 8 meV in the second, and that gain is counted. One that runs out of steps may have up to 50 meV left. The size correction (after Kumagai and Oba) uses a static permittivity of 19 to 36 by axis. Of two sites it is on the one that is lowest at a charge of −3, by 0.00 eV in PBEsol. Its other charges were started only there, and on another site its levels may differ.", "Aligned by the mean electrostatic potential, HSE06's valence-band top lies 0.74 eV below r²SCAN's, and its conduction-band bottom 0.34 eV above r²SCAN's, whose gap is 4.50 eV with the supercell's settings. These values leave out spin–orbit coupling, which narrows the ground state's gap by 0.05 eV. Unless it is said below, a deep level stays put while those edges move, so its depth changes by that edge's shift.", "The formation energies and levels are from single points in our DFT code with r²SCAN, at the same k-point, on the structures that VASP relaxed: the perfect cell's and the defect's at charges of +3, +2, +1, 0, −1, −2 and −3. The elements' energies are our DFT code's too, as the chemical potentials are. The structures, the spins, the orbitals that decide which states count and the relaxation that follows a capture are VASP's. So are r²SCAN's own gap and band edges above.", "The level (−1/−3) takes more than one electron at once (negative U), and there the charge −2 lies 0.12 eV higher.", "At a charge of −3, it has 6 O at 2.20 to 2.30 Å, where Ta had 6 O at 1.92 to 2.12 Å. At a charge of −1, it has 6 O at 2.17 to 2.29 Å, where Ta had 6 O at 1.92 to 2.12 Å, and lies 0.4 Å off the site, and one O atom has moved 1.2 Å off its site, and two O have formed a bond of 1.51 Å. At a charge of +2, with one unpaired electron and 83% of the atoms' spin on two O, it has 7 O at 2.17 to 2.60 Å, where Ta had 6 O at 1.92 to 2.12 Å, and lies 0.6 Å off the site, and one O atom has moved 1.4 Å off its site, and two O have formed a bond of 1.43 Å. At a charge of +3, it has 7 O at 2.15 to 2.42 Å, where Ta had 6 O at 1.92 to 2.12 Å, and lies 0.8 Å off the site, and one O atom has moved 1.6 Å off its site, and two O have formed a bond of 1.47 Å.", "At a charge of −1 the defect can capture an electron from the conduction-band bottom, which frees 3.20 eV. Its luminescence isn't settled, since with the atoms held the charge of −2 didn't stay on the defect, so these numbers are only for information. The atoms then move, by 5.4 amu^½ Å in mass-weighted distance, and give 3.31 eV to phonons, which is more than that, so it gives off no light. Of that relaxation, 0.07 eV is the correction for the cell's size, mostly for the ions' polarisation beyond it. The motion and its forces are only those within the cell. By the forces that set off that motion, the phonons' mean energy is 33 meV, and so the Huang–Rhys factor is 101. The two states' parabolas cross 0.00 eV up, which is the classical barrier to capture without light. Any error in HSE06's gap passes into these energies. This capture is at the level (−1/−2), 2.38 eV above the valence-band top and 3.20 eV below the conduction-band bottom. That isn't among the levels above, since the state at a charge of −2 misses being stable by 0.12 eV where it comes nearest. In that state, with one unpaired electron and 90% of the atoms' spin on two O, it has 6 O at 2.19 to 2.27 Å, where Ta had 6 O at 1.92 to 2.12 Å, and lies 0.3 Å off the site.", "The closed shell at a charge of +1 came out unstable beside a stable open one, from whose structure it wasn't started. So a lower form or spin of it may have been missed, and its energy and levels aren't settled.", "These numbers aren't settled, and are only for information. The charges that came out stable are +3, +2, −1 and −3. With the Fermi level at the valence-band top, the formation energy came out at 3.67 eV at a charge of +1. Counted from the valence-band top, the runs put the level (+2/−1) at 1.50 eV.", "O₂ is taken as no richer than at 1000 K and 1 bar, and all else is at 0 K. With the Fermi level less than 0.05 eV above the valence-band top, or less than 2.17 eV below the conduction-band bottom, its energy is below zero, so it would form until it had pushed the Fermi level back.", "Its structure at a charge of +1 isn't described here, and may differ by bonds that are broken or made. This Ca has no valence electron left to give once the defect's charge is −3, so at −1 and +3 the further holes are on the host's atoms. Only the nearest neighbours are listed, so longer bonds may be left out. In such a compound of Ta, HSE06's gap may be too wide as well as too narrow, and the levels' depths err with it. The edges' error also passes into the formation energies of charged states, and of those with a shallow or localised carrier."]}, "run_times": {"this_property": ["Our DFT code, r²SCAN single point (60 atoms, 16 k-points): 13 s on 16 vCPUs (AMD EPYC).", "Our DFT code, HSE06 single point with band energies (60 atoms, 8 k-points, bands at 3 k-points): 5.3 min on 32 vCPUs (AMD EPYC).", "Our DFT code, r²SCAN single point with band energies (60 atoms, 30 k-points, bands at 4 k-points): 22 s on 16 vCPUs (AMD EPYC).", "Our DFT code, r²SCAN DFPT Γ-point phonons, permittivity and Born charges with their ground state (60 atoms, 16 k-points, further k-points of its own for the field's response): 6.3 min on 16 vCPUs (AMD EPYC).", "pydefect, finite-size charge corrections, 35 runs: 2 to 3 s each on 4 vCPUs, summing to 77 s.", "Our DFT code, r²SCAN single point, 8 runs (120 atoms, 1 k-point): from 19 s to 12 min (spin-polarised, charged cell) on 4 vCPUs (Intel Xeon), summing to 39 min.", "Its runs, timed or not, include those on the perfect crystal, and any on an element, but not those behind its hull of competing phases."]}}